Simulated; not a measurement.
{"property": "migration barrier of a dopant or an impurity", "host": "BN", "host_structure": "zinc-blende", "guest": "Sb", "defect": "interstitial Sb", "charge": 3, "unpaired_electrons": 0, "choice_of_charge": "A rough first look in r²SCAN tried the charges +5, +3, +1 and −1. This one was taken as the lowest of those over part of the gap. It needn't be the stable one at a given Fermi level.", "definition": "The highest point of the lowest path that was found on which the guest can travel without end in at least one direction, counted from the defect's lowest form (a form is a relaxed local minimum), at a fixed charge and spin. As for diffusion in equilibrium, the path needn't pass through that form, though a guest that starts there has to get out of it first. The guest may take a host atom's site while that atom stays beside it (within 3.3 Å for the lowest form, unless the path has a lower one, and about 4.7 Å on the way, or 0.3 Å more in the larger cell). It leaves out the energy to form the defect, and any trapping at others.", "method": "Plane-wave PAW DFT in our DFT code, on the host's r²SCAN lattice, with the supercell fixed and all atoms free. Forms were relaxed from many starts and joined by climbing-image elastic bands, in r²SCAN at 420 eV, in 128 sites with one mean-value k-point. The search then went on from its low forms and hops in 432 sites with the Γ point. In all it took 232 relaxations and 242 bands in r²SCAN. r²SCAN's barrier is from single points on the deciding structures, at 520 eV with one mean-value k-point. HSE06's adds to each of those the change from r²SCAN to HSE06 in the 128-site cell, where both relaxed the forms and the bands. HSE06 had no search of its own. The barrier has no spin polarisation. Single points at 420 eV, with the searches' k-points, then tested the lowest form and the highest saddle against r²SCAN's triplet and, if that lay under 2.5 eV above, against a start with opposite spins. Warnings about magnetism can come from those. A charged cell has a uniform background, and no correction, which would nearly cancel in a barrier. There is no zero-point, thermal, spin–orbit or added dispersion term.", "known_errors": "Against measured barriers of interstitials, r²SCAN missed 13 in covalent semiconductors, mostly silicon, by 0.11 eV on average (at worst 0.75 too low); 5 of H, Li and He in TiO₂, SnO₂ and In₂O₃ by 0.42 eV on average (at worst 1.15 too low); and 10 loosely measured ones, most in nitrides, by 0.43 eV on average (at worst 1.15 too low). HSE06 did about as well. None was of a halogen or in HfO₂, ZrO₂ or Al₂O₃, and a measured barrier can include trapping or be along a harder direction. The search can miss a lower form or path. A second one, with other random starts and twice the effort, moved 3 of 97 barriers by over 0.1 eV. VASP, on the same structures, came within 0.02 eV of 18 r²SCAN barriers of closed-shell defects in hosts with a gap, on average, and 0.11 at worst.", "doubts": ["Some of these results are doubtful; see the notes after them."], "migration_barrier_eV": {"r2SCAN": 6.19, "HSE06": 6.29}, "r2SCAN_barrier_is_for_travel": "in all three dimensions", "directions": {"about": "These are r²SCAN's as relaxed, and those by extent count from form A. Directions and planes are in the conventional cell, and stand for their equivalents, which together may span more dimensions than one path does. All but the lowest had a lighter search, and so are upper bounds.", "r2SCAN_barriers_by_extent_of_travel_eV": {"in all three dimensions": 6.16}, "if_it_never_rests_on_a_host_site": {"r2SCAN_barrier_eV": 3.8, "from_a_form_whose_r2SCAN_energy_is_eV": 2.43, "which_is": "Sb 0.6 Å from a site of B, with a displaced B atom 2.4 Å from it. Nearest to the guest are 3 N at 1.88 Å, 1 B at 2.11 Å and 1 N at 2.22 Å."}}, "path": {"about": "Structures and energies here are r²SCAN's as relaxed, before the final single points, and energies count from form A. A letter stands for all of a form's copies by symmetry, and a hop may be taken either way. Up to five of the lowest forms are listed, with those on the path. Other atoms than those named may lie well off their sites.", "forms": {"A": {"r2SCAN_energy_eV": 0.0, "is": "Sb on a site of B, with a displaced B atom 2.1 Å from it. Nearest to the guest are 4 N at 1.90 to 1.92 Å and 1 B at 2.13 Å."}, "B": {"r2SCAN_energy_eV": 0.17, "is": "Sb on a site of B, with a displaced B atom 2.7 Å from it. Nearest to the guest are 4 N at 1.87 to 1.91 Å."}, "C": {"r2SCAN_energy_eV": 1.39, "is": "Sb on a site of B, with a displaced B atom 3.1 Å from it. Nearest to the guest are 4 N at 1.87 Å."}, "D": {"r2SCAN_energy_eV": 1.6, "is": "Sb on a site of B, with a displaced B atom 3.0 Å from it. Nearest to the guest are 4 N at 1.86 to 1.88 Å."}, "E": {"r2SCAN_energy_eV": 2.23, "is": "Sb on a site of B, with a displaced B atom 2.0 Å from it. Nearest to the guest are 4 N at 1.90 to 2.03 Å and 1 B at 2.05 Å."}, "F": {"r2SCAN_energy_eV": 3.57, "is": "Sb 0.5 Å from a site of B, with a displaced B atom 2.6 Å from it. Nearest to the guest are 4 N at 1.97 to 2.13 Å and 2 B at 2.35 to 2.44 Å."}, "G": {"r2SCAN_energy_eV": 3.94, "is": "Sb 0.7 Å from a site of N, with a displaced N atom 2.0 Å from it. Nearest to the guest are 2 N at 1.98 to 2.04 Å, 3 B at 2.00 to 2.24 Å and 3 N at 2.33 to 2.46 Å."}, "H": {"r2SCAN_energy_eV": 4.51, "is": "Sb on a site of N, with a displaced N atom 1.8 Å from it. Nearest to the guest are 1 N at 1.84 Å, 3 B at 1.97 to 2.02 Å and 1 B at 2.23 Å."}, "I": {"r2SCAN_energy_eV": 4.6, "is": "Sb 0.5 Å from a site of B, with a displaced B atom 2.4 Å from it. Nearest to the guest are 4 N at 1.97 to 2.06 Å and 2 B at 2.32 to 2.43 Å."}}, "hops": [{"hop": 1, "between": ["A", "B"], "largest_moves": "B by 1.0 Å", "r2SCAN_energies_along_it_eV": [0.0, 0.37, 0.71, 0.35, 0.17]}, {"hop": 2, "between": ["B", "I"], "largest_moves": "N by 1.8 Å and Sb by 0.5 Å", "r2SCAN_energies_along_it_eV": [0.17, 2.07, 6.16, 5.86, 5.32, 4.6], "is_the_highest": true}, {"hop": 3, "between": ["I", "F"], "largest_moves": "B by 0.6 Å and B by 0.5 Å", "r2SCAN_energies_along_it_eV": [4.6, 4.69, 4.44, 3.82, 3.57]}, {"hop": 4, "between": ["F", "G"], "largest_moves": "B by 1.2 Å and Sb by 0.6 Å", "r2SCAN_energies_along_it_eV": [3.57, 4.15, 5.35, 4.38, 3.94]}, {"hop": 5, "between": ["H", "G"], "largest_moves": "B by 1.6 Å and Sb by 0.6 Å", "r2SCAN_energies_along_it_eV": [4.51, 4.98, 6.02, 5.47, 5.07, 4.72, 3.94]}], "a_sequence_of_hops_that_repeats": [1, 2, 3, 4, 5, 5, 4, 3, 2, 1], "at_the_highest_saddle": "Nearest to the guest are 4 N at 1.90 to 2.02 Å and 1 B at 2.28 Å.", "in_HSE06": "Its value is from another path than this one, which comes close in r²SCAN."}, "r2SCAN_as_relaxed_by_sites_in_the_supercell_eV": {"128": 6.54, "432": 6.16, "128, for the larger cell's form and saddle": 6.54}, "structures": {"about": "The cells are the host's r²SCAN ones. The atoms are those within 4.5 Å of the guest, in Å from it, as r²SCAN relaxed them. The saddle needn't lie beside the lowest form.", "space_group": "F-43m (216)", "conventional_cell_ang": [[3.61, 0.0, 0.0], [0.0, 3.61, 0.0], [0.0, 0.0, 3.61]], "supercell_ang": [[0.0, 10.829, 10.829], [10.829, 0.0, 10.829], [10.829, 10.829, 0.0]], "lowest_form": ["Sb 0.00 0.00 0.00", "N 0.98 0.98 -1.30", "N -1.30 0.98 0.98", "N 0.98 -1.30 0.98", "N -1.11 -1.11 -1.11", "B 1.23 1.23 1.23", "B -0.33 1.80 1.80", "B 1.80 -0.33 1.80", "B 1.80 1.80 -0.33", "B -0.09 -2.03 1.79", "B -2.03 -0.09 1.79", "B 1.79 -0.09 -2.03", "B 1.79 -2.03 -0.09", "B -0.09 1.80 -2.03", "B -2.03 1.80 -0.09", "B -0.09 -1.95 -1.95", "B -1.95 -1.95 -0.09", "B -1.95 -0.08 -1.95", "N 2.66 0.85 0.85", "N 0.85 2.66 0.85", "N 0.85 0.85 2.66", "N -0.99 -0.99 2.61", "N 2.61 -0.99 -0.99", "N -0.99 2.61 -0.99", "N -1.00 -2.82 0.82", "N -2.82 -1.00 0.82", "N 0.82 -1.00 -2.82", "N 0.82 -2.82 -1.00", "N -1.00 0.82 -2.82", "N -2.82 0.82 -1.00", "B -0.13 -0.13 3.56", "B 3.56 -0.13 -0.13", "B -0.13 3.56 -0.13", "B -0.09 -3.73 -0.09", "B -0.09 -0.09 -3.73", "B -3.73 -0.09 -0.09", "N -1.04 2.68 2.68", "N 2.68 -1.04 2.68", "N 2.68 2.68 -1.04", "N 0.81 -2.86 2.68", "N 2.68 -2.86 0.81", "N -2.86 0.82 2.68", "N 2.68 0.82 -2.86", "N 0.81 2.68 -2.86", "N -2.86 2.68 0.81", "N -2.82 -2.82 -0.99", "N -0.99 -2.82 -2.82", "N -2.82 -0.99 -2.82", "B 3.59 1.76 1.76", "B 1.76 3.59 1.76", "B 1.76 1.76 3.59", "B -1.95 1.72 3.57", "B 1.72 -1.95 3.57", "B 3.57 -1.95 1.72", "B 3.57 1.72 -1.95", "B 1.72 3.57 -1.95", "B -1.95 3.57 1.72", "B -1.92 -1.92 3.54", "B 3.54 -1.92 -1.92", "B -1.92 3.54 -1.92", "B 1.73 -3.75 1.73", "B -3.75 1.73 1.73", "B 1.73 1.73 -3.75"], "highest_saddle": ["Sb 0.00 0.00 0.00", "N 0.59 -0.24 1.79", "N -1.33 -0.82 -1.09", "N 0.78 1.25 -1.28", "N -1.30 1.20 0.99", "B 1.58 -1.63 -0.18", "B -0.30 -1.67 -1.94", "B -0.32 -1.56 2.06", "B 1.63 0.20 -2.03", "B -2.15 -1.63 -0.02", "B 1.59 2.05 0.75", "N 2.48 -0.67 -0.99", "B 1.91 0.07 2.01", "N 0.63 -2.52 -0.99", "N -1.13 -2.41 0.91", "B 1.69 2.17 -0.70", "B -0.43 2.06 1.94", "B -2.14 0.22 -1.89", "B -2.17 0.21 1.86", "B -0.31 2.09 -1.97", "N 2.52 1.01 1.12", "N 0.64 -0.70 -2.78", "B -2.13 2.04 -0.01", "N 0.44 1.10 2.84", "N 0.52 2.91 1.11", "N -1.30 -0.70 2.83", "N -3.00 -0.69 0.89", "N -1.19 1.12 -2.77", "N -1.16 2.90 -0.93", "N -2.99 1.11 -0.93", "B -0.26 -3.38 -0.01", "B 3.40 0.19 -0.04", "N 2.40 -2.44 0.88", "B -0.28 0.22 -3.68", "N 0.63 -2.49 2.76", "B -0.39 0.19 3.75", "B -0.29 3.82 -0.01", "B -3.90 0.22 -0.02", "N 2.59 -0.77 2.86", "N -1.19 -2.53 -2.78", "N 2.50 1.13 -2.84", "N -3.01 -2.51 -0.92", "B 1.51 -3.38 1.79", "N -3.01 -0.69 -2.76", "N 0.63 2.98 -2.82", "B 3.40 -1.63 1.80", "B 3.38 -1.60 -1.88", "N 2.58 3.07 -1.19", "B 1.54 -3.42 -1.87", "N -3.03 1.12 2.73", "N -1.26 2.95 2.78", "N -3.01 2.94 0.89", "B 1.55 -1.61 -3.68", "B 1.55 -1.63 3.69", "B -2.09 -3.38 1.82", "B -2.09 -3.41 -1.83", "N 4.26 -0.69 0.88", "N 0.63 -4.27 0.89", "B 3.44 2.04 1.89", "N 2.44 -2.50 -2.75", "B 3.43 2.04 -1.96", "B 1.56 2.02 3.68", "N 4.23 1.14 -0.93"]}, "notes_on_the_results": {"doubts": ["r²SCAN's barrier changed by -0.38 eV from the smaller supercell to the larger, so it may not be converged in the cell's size."]}, "warnings_in_any_run_including_those_set_aside": {"cutoff_below_recommended": "The cutoff of 420 eV is below the recommended 500 eV.", "neb_end_point": "The first end point is at least 2.063 eV higher than another geometry on the same side of the energy maximum, so the barrier from this end point is underestimated.", "barrier_in_doubt": "The path is highest at an end point, so it has no barrier, to the accuracy of force_tolerance.", "lost_moment": "An atom or the cell lost its initial magnetic moment."}, "run_times": ["a first look at one charge, with several r²SCAN relaxations side by side, in our DFT code (129 atoms): 108 s on 16 vCPUs (AMD EPYC).", "a stretch of the search, which is many r²SCAN relaxations and elastic bands, in our DFT code, 7 runs (129 to 433 atoms): 3,324 to 7,247 s each on 16 vCPUs (AMD EPYC).", "r²SCAN single point, in our DFT code, 2 runs (129 atoms): 10 to 14 s each on 16 vCPUs (AMD EPYC).", "r²SCAN single point, at the higher cutoff and on the finer mesh, in our DFT code, 7 runs (433 atoms): 63 to 118 s each on 16 vCPUs (AMD EPYC).", "relaxations in r²SCAN and then in HSE06, in our DFT code, 2 runs (129 atoms): 59 to 71 s each on 16 vCPUs (AMD EPYC).", "elastic bands in r²SCAN and then in HSE06, with their ends' relaxations, in our DFT code, 5 runs (129 atoms): 273 to 591 s each on 16 vCPUs (AMD EPYC).", "HSE06 single point, in our DFT code (129 atoms): 43 s on 16 vCPUs (AMD EPYC).", "r²SCAN single points that test a closed shell against spin-polarised states, in our DFT code (433 atoms): 191 s on 16 vCPUs (AMD EPYC).", "r²SCAN and HSE06 single points that test a closed shell against spin-polarised states, in our DFT code, 2 runs (129 atoms): 159 to 170 s each on 16 vCPUs (AMD EPYC)."]}